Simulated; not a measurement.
{"formula": "Ta7Nb9", "space_group": "Pm-3m", "property": "optical response and colour of a metal", "method": {"name": "r²SCAN", "program": "dft", "known_error": "In our tests on 21 metals, its reflectance near 633 nm missed the measured one by 4 percentage points in the median, but by 19 to 28 in copper, TiN and AuAl₂, and in an earlier test by 38 in VN."}, "notes": ["The spectrum is that of independent particles, without local fields or spin–orbit coupling. The free electrons' damping isn't calculated, but taken as 0.1 eV. The transitions between bands are smeared by 0.1 eV, and their lifetimes, which would smooth peaks and dips, are left out.", "A reflectance is a flat surface's at normal incidence, and the colour is that of its mirror reflection in daylight. They and ε are means over polarisations. The film is free-standing and has that mean ε, and the sunlight is AM1.5G. The sphere is far smaller than the wavelength, and a value for a range is a mean over photon energy. The dip is the lowest clear local minimum from 390 to 750 nm, and its place is only rough.", "The lowest plasmon is taken as the first energy at which ε₁ rises through zero with an ε₂ under 2, or under 5 if that zero is sharp. The strongest peak of energy loss can lie far higher. Over 8 eV ε₁ often grazes zero, so the plasmon can be many eV wide, and another zero could have counted. Its energy hasn't been tested against measurement."], "structure": {"cell": {"a": 6.611}, "sites": [["Ta", "1a", 0, 0, 0], ["Ta", "3c", 0, 0.5, 0.5], ["Ta", "3d", 0.5, 0, 0], ["Nb", "1b", 0.5, 0.5, 0.5], ["Nb", "8g", 0.2503, 0.2503, 0.2503]], "relaxed_in": "r²SCAN", "starting_structure": "a guess, made by putting other elements into another crystal's structure, and relaxing or resizing it with learned potentials"}, "values": {"unscreened_plasma_energy_of_free_electrons_eV": 8.29, "lowest_plasmon_eV": 11.24, "interband_onset_eV": null, "reflectance_percent": {"450 nm": 50, "550 nm": 45, "633 nm": 49, "650 nm": 53}, "permittivity_at_633_nm": {"ε1": -2.7, "ε2": 11}, "dip_in_reflectance": {"wavelength_nm": 580, "reflectance_percent": 44}, "interband_ε2": {"0.5 eV": 11, "0.75 eV": 5.9, "1 eV": 6.9, "1.25 eV": 8.9, "1.5 eV": 9.5, "2 eV": 10, "3 eV": 19, "5 eV": 23}, "plasmonic_quality_−ε1/ε2_at_633_nm": 0.25, "colour_CIELAB": {"L*": 73, "a*": 4, "b*": -4, "C*": 6}, "sunlight_absorbed_by_an_opaque_piece_percent": 31, "daylight_through_a_10_nm_film_percent": 32, "absorption_of_a_small_sphere_in_water_um2_per_um3": {"400 to 700 nm": 15, "700 to 1350 nm": 4.3}, "mean_interband_ε2_from_800_to_2500_nm": 7.9}, "ground_state": {"method": "r²SCAN", "program": "dft", "energy_above_hull_meV_per_atom": 11, "magnetic_order": "none"}, "notes_on_the_results": {"notes": ["The mean ε₁ first rises through zero at 2.07 eV, but with an ε₂ of 12 that is too damped to count as a plasmon. The lowest zero that is sharp, or has little loss, is the plasmon at 11.24 eV.", "Up to 8 eV, the mean ε₂ of the transitions between bands has local peaks of 19 at 3.0 eV and 24 at 4.9 eV. It is already over 1 at 0.3 eV, the lowest energy that is looked at, so no onset is given. A clear window, in which it stays under 1 just above the plasmon, is looked for only where the plasmon lies under 5 eV.", "Between 0.5 and 5 eV, a small sphere of it in water absorbs with its most prominent peak at 3.92 eV, where its cross-section for each volume is 29 μm² per μm³ and ε is 0.98 + 13i. The sphere's plasmon needs ε₁ near −3.5 and a small ε₂."]}, "run_times": {"this_property": ["r²SCAN single point with independent-particle optics (16 atoms, 256 k-points, 277 bands, k·p interpolation between the k-points): 3.3 min on 4 vCPUs (AMD EPYC)."]}}